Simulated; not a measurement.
{"formula": "Sc3Ru2Ga", "space_group": "P4/mmm", "property": "relaxed structure and formation energy", "method": {"name": "r²SCAN", "program": "dft", "known_error": "On alloys and other crystals with few anions or none in our tests, it missed measured formation enthalpies by 0.05 eV per atom and volumes by 1.5% on average. Its competing phases and elements may have used one too. Put on one zero, their energies agreed within 0.13 meV per atom in nine of ten, but about one magnetic run in fifty ended in another state."}, "notes": ["A learned potential took the relaxation's first steps, and DFT finished it. No distortion of lower symmetry was looked for, except any that an order of spins or orbitals brings, so the crystal may be unstable against one.", "The hull is built from a list of measured and predicted phases of these elements, in the same method. Most of those were relaxed by a learned potential and then loosely by DFT, which in a few left the potential's cell as it was.", "In our tests the cohesive energies of 22 transition metals missed by 0.4 eV per atom on average, and a compound carries its elements' errors in proportion.", "The states at the Fermi level are averaged over about 0.1 eV.", "A label such as Sc1 counts that element's sites, in the structure's order.", "Our list of phases has no other structure of this formula, so none was compared."], "structure": {"cell": {"a": 3.264, "c": 9.646}, "sites": [["Sc", "1a", 0, 0, 0], ["Sc", "2g", 0, 0, 0.3176], ["Ru", "2h", 0.5, 0.5, 0.1671], ["Ga", "1d", 0.5, 0.5, 0.5]], "relaxed_in": "r²SCAN", "before_relaxation": {"source": "a calculated one from the Alexandria database", "space_group": "P4/mmm", "cell": {"a": 3.279, "c": 9.697}, "sites": [["Sc", "1a", 0, 0, 0], ["Sc", "2g", 0, 0, 0.3185], ["Ru", "2h", 0.5, 0.5, 0.1675], ["Ga", "1d", 0.5, 0.5, 0.5]]}}, "values": {"formation_energy_eV_per_atom": -0.678, "energy_above_hull_meV_per_atom": 0, "cohesive_energy_eV_per_atom": 5.26, "band_gap_eV": 0.0, "states_at_fermi_level_per_eV_per_atom": 0.48, "unenhanced_sommerfeld_coefficient_mJ_per_K2_per_mol_of_atoms": 1.14, "density_g_per_cm3": 6.57, "volume_Å3_per_atom": 17.13, "magnetic_order": "none", "dimensions_of_bonding": 3, "is_polar": false, "nearest_neighbours_Å": {"Sc–Ru": 2.73, "Sc–Ga": 2.9}, "neighbours": {"Sc1": "8 Ru at 2.81 Å and 6 Sc (2 at 3.06 and 4 at 3.26 Å)", "Sc2": "4 Ru at 2.73 Å, 4 Ga at 2.90 Å and 6 Sc (1 at 3.06, 4 at 3.26 and 1 at 3.52 Å)", "Ru": "8 Sc (4 at 2.73 and 4 at 2.81 Å), 1 Ga at 3.21 Å and 5 Ru (1 at 3.22 and 4 at 3.26 Å)", "Ga": "8 Sc at 2.90 Å, 2 Ru at 3.21 Å and 4 Ga at 3.26 Å"}, "lowest_mixture_of_other_formulas": [{"formula": "Sc2RuGa", "space_group": "P4/mmm", "share_of_atoms": 0.5, "formation_energy_eV_per_atom": -0.706, "structure_is_by_analogy": true}, {"formula": "Sc6Ru5Ga", "space_group": "Immm", "share_of_atoms": 0.5, "formation_energy_eV_per_atom": -0.641, "structure_is_from": "Alexandria"}], "energy_above_that_mixture_meV_per_atom": -4}, "notes_on_the_results": {"notes": ["The formation energy is relative to hcp Sc (ferromagnetic in r²SCAN, unlike the real metal; the moments lower it by about 40 meV per atom), hcp Ru and α-Ga.", "The relaxed crystal is itself among the listed phases, one from OQMD.", "No lower state came from starting with parallel spins."]}, "run_times": {"relaxation_and_ground_state": ["The learned potential PET-MAD, first guess at the structure, which DFT may not use (6 atoms): 12 s on 4 vCPUs (AMD EPYC).", "r²SCAN single point, 5 runs (6 atoms): from 9 s (324 k-points, light settings) to 13 s (864 k-points) on 4 vCPUs (AMD EPYC), summing to 56 s.", "r²SCAN relaxation (6 atoms, 384 k-points, 5 steps): 15 s on 4 vCPUs (AMD EPYC).", "r²SCAN single point with band energies (6 atoms, 432 k-points, bands at 205 k-points): 19 s on 4 vCPUs (AMD EPYC).", "Together these used 6.8 vCPU-minutes."]}}